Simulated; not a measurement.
{"formula": "Zr2Rh4In3", "space_group": "C2/m", "property": "electric field gradients and quadrupole couplings", "method": {"name": "r²SCAN", "program": "dft", "known_error": "In our tests on 74 crystals, 83 quadrupole couplings of various elements lay typically 10% from the measured ones, and within 25% four times in five, though small ones can be far off."}, "notes": ["The gradients are for atoms at rest. Vzz is the tensor's principal value of largest size. A coupling is the size of eQVzz/h, for the isotope's tabulated quadrupole moment Q (Stone, IAEA, INDC(NDS)-0833, 2021). A site's number counts its element's sites in the structure's order.", "Spin–orbit coupling is left out, which can move the gradients at and beside In. In our tests it moved some heavy elements' by next to nothing, and Bi's in Bi₂Se₃ by over half."], "caution": "Some of these results are doubtful; see the notes after them.", "structure": {"cell": {"a": 8.47, "b": 4.317, "c": 8.724, "beta": 98.6}, "sites": [["Zr", "4i", 0.3287, 0, 0.7891], ["Rh", "4i", 0.0145, 0, 0.3232], ["Rh", "4i", 0.3336, 0, 0.1062], ["In", "2a", 0, 0, 0], ["In", "4i", 0.343, 0, 0.4256]], "relaxed_in": "r²SCAN", "starting_structure": "a calculated one from the Alexandria database"}, "values": {"sites": {"Zr": {"Vzz_1e21_V_per_m2": 5.85, "asymmetry": 0.19, "isotope": "91Zr", "quadrupole_coupling_size_MHz": 24.9, "highest_NQR_line_MHz": 7.41}, "Rh1": {"Vzz_1e21_V_per_m2": -2.9, "asymmetry": 0.07}, "Rh2": {"Vzz_1e21_V_per_m2": -1.22, "asymmetry": 0.87}, "In1": {"Vzz_1e21_V_per_m2": -2.11, "asymmetry": 0.68, "Vzz_axis": "towards a neighbouring Rh", "isotope": "115In", "quadrupole_coupling_size_MHz": 39.4, "highest_NQR_line_MHz": 6.31}, "In2": {"Vzz_1e21_V_per_m2": -4.44, "asymmetry": 0.17, "Vzz_axis": "at 18° to its shortest bond (to In)", "isotope": "115In", "quadrupole_coupling_size_MHz": 82.9, "highest_NQR_line_MHz": 13.8}}}, "ground_state": {"method": "r²SCAN", "program": "dft", "energy_above_hull_meV_per_atom": 84, "magnetic_order": "none"}, "notes_on_the_results": {"notes": ["By Löwdin's projections, In1's p orbital along the axis of Vzz holds 0.81 electrons, and the two across it 0.80 each on average; In2's p orbital along the axis of Vzz holds 0.80 electrons, and the two across it 0.75 each on average. These counts move charge from anions to cations, so they compare only between sites with like neighbours, and to about 0.03 electron. In our tests an imbalance of under 0.2 electron followed the gradient poorly.", "At Zr, Rh1 and Rh2, a coarser mesh of k-points may change the gradient by up to a quarter, or by 0.04 × 10²¹ V/m² where it is small.", "Where the asymmetry is near 1, Vzz's sign and axis say little."]}, "run_times": {"this_property": ["r²SCAN single point with electric field gradients, 2 runs (9 atoms): 20 s (1,296 k-points) and 23 s (2,560 k-points) on 16 vCPUs (AMD EPYC).", "r²SCAN single point (9 atoms, 576 k-points): 13 s on 16 vCPUs (AMD EPYC).", "Together these used 15 vCPU-minutes."]}}